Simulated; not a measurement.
{"formula": "C10H8ClMnN3O2", "space_group": "P-1", "property": "refractive index and optical absorption", "method": {"name": "r²SCAN+rVV10 by independent particles, moved to HSE06's gap, without excitons, local fields, phonons or spin–orbit coupling", "program": "dft", "known_error": "We have no test on magnets, and in our tests on 54 other crystals with direct gaps over 1.2 eV, it missed the refractive index measured below the gap by 3% on average."}, "notes": ["In a magnet one shift for all transitions is crude, and those within an ion's own shell, which colour many such crystals, are missing. Local fields would lower the index and the absorption most for light polarised perpendicular to its chains.", "The onsets share the error of HSE06's gap. We have no test on such magnets, and in our tests on 44 magnetic insulators of 3d metals HSE06 missed the measured gap by 0.7 eV on average.", "Coordinates of k are in the reciprocal axes of the conventional cell.", "The remaining notes are on the crystal's structure and ground state.", "Without a U, the gap in r²SCAN+rVV10 of a compound with moments on an open d shell can be several times too narrow.", "r²SCAN+rVV10 can choose the wrong magnetic order, or give one to a crystal that really has none."], "caution": "Some of these results are doubtful; see the notes after them.", "structure": {"cell": {"a": 7.767, "b": 8.437, "c": 9.013, "alpha": 91.5, "beta": 103.46, "gamma": 109.88}, "sites": [["Mn", "2i", 0.057, 0.1976, 0.118], ["C", "2i", 0.0596, 0.2264, 0.4605], ["C", "2i", 0.092, 0.7184, 0.6183], ["C", "2i", 0.1057, 0.2237, 0.6188], ["C", "2i", 0.22, 0.6639, 0.5637], ["C", "2i", 0.2297, 0.4774, 0.0249], ["C", "2i", 0.2566, 0.175, 0.6858], ["C", "2i", 0.2995, 0.1327, 0.4363], ["C", "2i", 0.3306, 0.6287, 0.6929], ["C", "2i", 0.3388, 0.6431, 0.9725], ["C", "2i", 0.357, 0.1303, 0.5935], ["O", "2i", 0.0826, 0.371, 0.9368], ["O", "2i", 0.297, 0.4525, 0.1599], ["N", "2i", 0.1231, 0.7163, 0.7708], ["N", "2i", 0.1541, 0.1791, 0.3701], ["N", "2i", 0.2686, 0.6623, 0.8139], ["H", "2i", 0.0276, 0.2614, 0.6892], ["H", "2i", 0.23, 0.6494, 0.447], ["H", "2i", 0.2928, 0.1694, 0.8086], ["H", "2i", 0.3369, 0.7484, 0.0446], ["H", "2i", 0.37, 0.096, 0.3583], ["H", "2i", 0.4476, 0.5836, 0.7098], ["H", "2i", 0.4767, 0.0929, 0.6423], ["H", "2i", 0.4859, 0.6533, 0.9893], ["Cl", "2i", 0.2379, 0.0241, 0.055]], "relaxed_in": "r²SCAN+rVV10", "starting_structure": "a measured one from the Crystallography Open Database"}, "values": {"refractive_index_at_long_wavelengths": 1.75, "electronic_permittivity": 3.06, "refractive_index_at_589_nm": 1.79, "refractive_index_at_589_nm_by_polarisation": {"at 41° from b": 1.57, "at 33° from c": 1.81, "at 48° from a": 1.96}, "birefringence_at_long_wavelengths": 0.343, "birefringence_at_589_nm": 0.387, "abbe_number": 26, "onset_of_direct_absorption_at_1_per_μm_eV": 3.6, "onset_above_band_gap_eV": 0.15, "onset_of_direct_absorption_at_10_per_μm_eV": 4.69, "direct_absorption_at_589_nm_per_μm": 0, "efficiency_of_an_ideal_solar_cell_0.5_μm_thick_by_direct_absorption_percent": 0.6}, "ground_state": {"method": "r²SCAN+rVV10", "program": "dft", "energy_above_hull_meV_per_atom": 226, "magnetic_order": "antiferromagnetic"}, "notes_on_the_results": {"notes": ["Every transition is moved up by 1.51 eV, which makes the least direct gap 3.47 eV, as in HSE06. The band gap in HSE06 is 3.45 eV, and without phonons nothing is absorbed between the two.", "The transition across r²SCAN+rVV10's least direct gap, at the zone-boundary point k = (0, 0.5, −0.5), is forbidden or nearly so: its Kane energy 2|p|²/m is under 0.01 eV. The first transition at that point whose mean Kane energy is 1 eV or more lies 1.34 eV higher.", "Some polarisation reaches 1 per μm at 3.53 eV, but from 4.39 to 4.57 eV none does, and only at 4.83 eV do they all. The first polarisation lies at 37° from c and the last at 44° from b, 57° apart. In between, the strongest absorption falls back to 0.00 per μm, at 4.50 eV.", "Up to 10 eV, the mean ε₂, smoothed by 0.1 eV, has 6 peaks, of which the lowest in energy and the most prominent are 2.2 at 4.9 eV, 3.1 at 5.5 eV, 2.8 at 7.6 eV and 2.1 at 8.5 eV.", "A weaker band lies below the main absorption, and the onset at 1 per μm may be either's.", "The remaining notes are on the crystal's structure and ground state.", "Its volume ends 6% smaller than in the measured structure from which it began. The calculation leaves out thermal and zero-point expansion."]}, "run_times": {"this_property": ["HSE06 single point with band energies (50 atoms, 18 k-points, bands at 6 k-points, spin-polarised): 93 s on 32 vCPUs (AMD EPYC).", "r²SCAN+rVV10 single point with independent-particle optics, 2 runs (50 atoms, 80 k-points, spin-polarised): 4.0 min (1 k-point for the optics, 76 empty bands) and 52 min (136 empty bands, k·p interpolation between the k-points) on 16 vCPUs (AMD EPYC).", "Together these used 16 vCPU-hours."]}}